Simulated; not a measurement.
{"formula": "K4MgF6", "space_group": "R-3c", "property": "spin–orbit splittings at the band edges", "method": {"name": "r²SCAN with spin–orbit coupling", "program": "dft", "known_error": "In our tests on 11 semiconductors with no atom heavier than tellurium, r²SCAN's split-off energies were typically 5% under the measured ones (in Carrier and Wei, arXiv:cond-mat/0403409), while its gaps are usually too narrow, and its spin splittings have had only one test against measurement (Sakano et al., arXiv:1205.3005)."}, "notes": ["The bands, and so the gap, were made self-consistent with spin–orbit coupling, with no atom moved.", "The crystal has an inversion, which with time reversal keeps every level twofold, so no band's spins are split.", "Coordinates of k are in the reciprocal axes of the conventional cell.", "The remaining notes are on the crystal's structure and ground state.", "The gap of a halide in r²SCAN is typically 25 to 35% too narrow, by our tests."], "values": {"r²SCAN_gap_without_the_coupling_eV": 7.01, "r²SCAN_gap_with_the_coupling_eV": 7.0, "valence_top_at": "zone-boundary point k = (0, 0.5, 1)", "conduction_bottom_at": "Γ", "valence_spin_splitting_meV": 0, "valence_spin_splitting_coefficient_α_eV_Å": 0, "conduction_spin_splitting_meV": 0, "conduction_spin_splitting_coefficient_α_eV_Å": 0}, "structure": {"cell": {"a": 9.972, "c": 12.529}, "sites": [["K", "6a", 0, 0, 0.25], ["K", "18e", 0.3629, 0, 0.25], ["Mg", "6b", 0, 0, 0], ["F", "36f", 0.0224, 0.1745, 0.4069]], "relaxed_in": "r²SCAN", "starting_structure": "a calculated one from the Alexandria database"}, "ground_state": {"method": "r²SCAN", "program": "dft", "energy_above_hull_meV_per_atom": 27, "magnetic_order": "none"}, "notes_on_the_results": {"notes": ["Without the coupling, neither edge is a threefold level that lies clear of the other bands, so no split-off energy is given."]}, "run_times": {"this_property": ["r²SCAN+SOC single point with band energies (22 atoms, 32 k-points, with a search for the band edges over many further k-points): 11 s on 16 vCPUs (AMD EPYC)."]}}